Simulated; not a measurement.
{"formula": "Pd3CuZn2", "space_group": "P4/mmm", "property": "optical response and colour of a metal", "method": {"name": "r²SCAN", "program": "dft", "known_error": "In our tests on 21 metals, its reflectance near 633 nm missed the measured one by 4 percentage points in the median, but by 19 to 28 in copper, TiN and AuAl₂, and in an earlier test by 38 in VN."}, "notes": ["The spectrum is that of independent particles, without local fields or spin–orbit coupling. The free electrons' damping isn't calculated, but taken as 0.1 eV. The transitions between bands are smeared by 0.1 eV, and their lifetimes, which would smooth peaks and dips, are left out.", "A reflectance is a flat surface's at normal incidence, and the colour is that of its mirror reflection in daylight. They and ε are means over polarisations. The film is free-standing and has that mean ε, and the sunlight is AM1.5G. The sphere is far smaller than the wavelength, and a value for a range is a mean over photon energy.", "The lowest plasmon is taken as the first energy at which ε₁ rises through zero with an ε₂ under 2, or under 5 if that zero is sharp."], "caution": "The crystal's structure or ground state is in some doubt; see the notes after the results.", "values": {"unscreened_plasma_energy_of_free_electrons_eV": 6.36, "least_unscreened_plasma_energy_over_polarisations_eV": 5.95, "polarisation_of_plasmon_and_onset": "along c", "lowest_plasmon_eV": null, "interband_onset_eV": null, "reflectance_percent": {"450 nm": 53, "550 nm": 57, "633 nm": 60, "650 nm": 61}, "permittivity_at_633_nm": {"ε1": -7.1, "ε2": 15}, "interband_ε2": {"0.5 eV": 33, "0.75 eV": 23, "1 eV": 20, "1.25 eV": 19, "1.5 eV": 19, "2 eV": 14, "3 eV": 9.6, "5 eV": 5.9}, "plasmonic_quality_−ε1/ε2_at_633_nm": 0.47, "colour_CIELAB": {"L*": 80, "a*": 1, "b*": 4, "C*": 4}, "sunlight_absorbed_by_an_opaque_piece_percent": 35, "daylight_through_a_10_nm_film_percent": 30, "width_of_hyperbolic_range_eV": 0.0, "absorption_of_a_small_sphere_in_water_um2_per_um3": {"400 to 700 nm": 21, "700 to 1350 nm": 5.4}, "mean_interband_ε2_from_800_to_2500_nm": 22}, "structure": {"cell": {"a": 2.957, "c": 9.368}, "sites": [["Pd", "1a", 0, 0, 0], ["Pd", "2g", 0, 0, 0.3343], ["Cu", "1d", 0.5, 0.5, 0.5], ["Zn", "2h", 0.5, 0.5, 0.1717]], "relaxed_in": "r²SCAN", "starting_structure": "a calculated one from the Alexandria database"}, "ground_state": {"method": "r²SCAN", "program": "dft", "energy_above_hull_meV_per_atom": 13, "magnetic_order": "none"}, "notes_on_the_results": {"notes": ["The free electrons' plasma energy is 6.36 eV (6.0 across c and 7.1 along c). The plasmon is given for light polarised along c, where the crystal conducts best. That polarisation's ε₁ first rises through zero at 4.72 eV, but with an ε₂ of 5.2 that is too damped to count as a plasmon. That polarisation has no plasmon up to 24 eV.", "For light polarised along c, the ε₂ of the transitions between bands is already over 1 at 0.3 eV, the lowest energy that is looked at, so no onset is given.", "At 633 nm, depending on the polarisation, it reflects 62% across c and 56% along c, a contrast of 7 points by the unrounded values.", "The absorption of a small sphere of it in water has no strong, clear peak between 0.5 and 5 eV, but rises to 60 μm² per μm³ by 5 eV. The sphere's plasmon needs ε₁ near −3.5 and a small ε₂.", "From 4.41 eV to 4.72 eV, ε₁ is negative for one polarisation and positive for another, and that is the widest of several such stretches. But to count as hyperbolic it has to be larger in size than ε₂ in both, and no such range is 0.05 eV wide. Within that stretch it comes nearest at 4.50 eV, where ε is 0.46 + 5.0i across c and −0.48 + 5.5i along c.", "The remaining notes are on the crystal's structure and ground state.", "Started from a learned potential's guess instead, DFT relaxes the crystal into another form, with space group P4/mmm and 13.64 Å³ per atom, which is 4 meV per atom lower."]}, "run_times": {"this_property": ["r²SCAN single point with independent-particle optics (6 atoms, 726 k-points, 363-point k-mesh for the optics, 92 bands, k·p interpolation between the k-points): 54 s on 4 vCPUs (AMD EPYC)."]}}